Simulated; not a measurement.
{"formula": "SrMg2V2O8", "space_group": "I4_1cd", "property": "phonon spectrum", "method": {"name": "harmonic phonons by finite displacements in r²SCAN", "program": "The DFT code for the forces and phonopy 4.13 for the interpolation, with our own scripts for the force constants and sums", "known_error": "In our tests of r²SCAN on insulators without moments, the highest optical frequency at Γ, without any longitudinal shift, was typically 1.3% from the measured one (91 crystals) and the entropy at 298 K 1.2% (62), with nine in ten within about 6 and 4%, but one soft polar mode was 30% too low."}, "notes": ["The force constants are from frozen waves at 4 distinct wavevectors, on a superlattice that is at least 16 Å across.", "The LO–TO splitting is from Born charges and ε∞ found by perturbation theory with r²SCAN.", "The sums over the modes are given whether or not the crystal survives to each temperature, and leave out anharmonicity and thermal expansion.", "An instability between the calculated wavevectors could be missed, as could a weak one to a uniform strain.", "The Debye temperature is that of a Debye spectrum with the same mean frequency, and can lie far from the usual one, which rests on the sound waves.", "The dispersion's lines are in the reciprocal axes of the conventional cell, and run from Γ up to the wave that doubles the primitive cell. A point with * is interpolated, which is least sure for the lowest branches, and can make a real mode imaginary. At ζ = 0 the longitudinal modes have their shift for that direction. Only the lowest and the highest modes are listed, and … stands for the rest.", "Wavevectors q are in the reciprocal axes of the conventional cell. After ≡ comes the shortest equivalent one.", "The remaining notes are on the crystal's structure and ground state.", "In our tests on thirteen oxides of pentavalent V, the gap in r²SCAN was from 13% narrower than the measured one to 30% wider, and more often wider."], "structure": {"cell": {"a": 12.23, "c": 8.446}, "sites": [["Sr", "8a", 0, 0, 0], ["Mg", "16b", 0.1662, 0.1688, 0.2825], ["V", "16b", 0.0807, 0.2604, 0.9129], ["O", "16b", 0.001, 0.1723, 0.3165], ["O", "16b", 0.0024, 0.3538, 0.5032], ["O", "16b", 0.157, 0.1821, 0.043], ["O", "16b", 0.16, 0.3305, 0.7763]], "relaxed_in": "r²SCAN", "starting_structure": "a calculated one from the Materials Cloud three-dimensional crystals database, as copied in the data set Massive Atomic Diversity"}, "values": {"has_imaginary_modes": false, "highest_frequency_cm-1": 954, "optical_frequencies_at_gamma_cm-1": [56, 66, 75, 76, 76, 86, 89, 89, 103, 103, 108, 108, 110, 118, 136, 141, 141, 149, 152, 155, 155, 159, 159, 163, 166, 172, 174, 175, 183, 183, 192, 192, 192, 199, 202, 202, 206, 210, 213, 213, 213, 220, 221, 221, 225, 226, 229, 229, 231, 233, 240, 246, 255, 255, 259, 259, 273, 275, 278, 285, 285, 285, 290, 290, 305, 315, 315, 318, 327, 331, 331, 336, 337, 340, 340, 347, 348, 349, 358, 362, 362, 362, 367, 371, 371, 382, 382, 382, 388, 388, 388, 393, 400, 401, 407, 410, 412, 412, 420, 420, 423, 424, 428, 429, 432, 432, 436, 436, 443, 447, 448, 448, 458, 462, 466, 466, 467, 472, 472, 474, 479, 769, 778, 778, 782, 784, 788, 796, 796, 796, 800, 814, 822, 822, 826, 826, 830, 837, 858, 858, 858, 862, 866, 866, 869, 901, 909, 909, 913, 913, 919, 935, 954], "frequencies_at_zone_boundary_cm-1": {"q = (1/2, 1/2, 0)": [51, 51, 75, 75, 77, 77, 82, 82, 90, 90, 100, 100, 103, 103, 115, 115, 126, 126, 138, 138, 145, 145, 156, 156, 160, 160, 163, 163, 170, 170, 179, 179, 182, 182, 192, 192, 196, 196, 197, 197, 203, 203, 210, 210, 211, 211, 224, 224, 230, 230, 234, 234, 246, 246, 249, 249, 262, 262, 271, 271, 280, 280, 288, 288, 298, 298, 311, 311, 318, 318, 328, 328, 332, 332, 335, 335, 340, 340, 346, 346, 350, 350, 356, 356, 364, 364, 369, 369, 381, 381, 385, 385, 392, 392, 400, 400, 406, 406, 410, 410, 415, 415, 422, 422, 427, 427, 434, 434, 437, 437, 440, 440, 451, 451, 454, 454, 459, 459, 464, 464, 469, 469, 475, 475, 774, 774, 786, 786, 794, 794, 803, 803, 809, 809, 816, 816, 819, 819, 834, 834, 854, 854, 861, 861, 869, 869, 879, 879, 905, 905, 909, 909, 932, 932, 948, 948], "q = (0, 0, 1) ≡ (1, 0, 0)": [66, 66, 69, 69, 74, 74, 89, 89, 91, 91, 96, 96, 104, 104, 120, 120, 127, 127, 142, 142, 151, 151, 153, 153, 158, 158, 165, 165, 168, 168, 170, 170, 178, 178, 190, 190, 204, 204, 206, 206, 210, 210, 210, 210, 214, 214, 218, 218, 228, 228, 231, 231, 242, 242, 256, 256, 262, 262, 263, 263, 279, 279, 293, 293, 302, 302, 304, 304, 322, 322, 330, 330, 333, 333, 337, 337, 341, 341, 342, 342, 344, 344, 349, 349, 376, 376, 377, 377, 377, 377, 380, 380, 386, 386, 390, 390, 402, 402, 409, 409, 413, 413, 424, 424, 425, 425, 429, 429, 438, 438, 445, 445, 448, 448, 449, 449, 453, 453, 463, 463, 468, 468, 472, 472, 773, 773, 786, 786, 796, 796, 797, 797, 819, 819, 829, 829, 831, 831, 832, 832, 853, 853, 863, 863, 874, 874, 874, 874, 894, 894, 915, 915, 930, 930, 943, 943], "q = (1/2, 0, 1/2)": [66, 66, 70, 70, 80, 80, 88, 88, 96, 96, 99, 99, 108, 108, 114, 114, 126, 126, 130, 130, 140, 140, 150, 150, 158, 158, 164, 164, 169, 169, 172, 172, 182, 182, 190, 190, 191, 191, 202, 202, 209, 209, 212, 212, 217, 217, 223, 223, 233, 233, 237, 237, 245, 245, 252, 252, 260, 260, 274, 274, 283, 283, 289, 289, 302, 302, 311, 311, 314, 314, 319, 319, 324, 324, 326, 326, 342, 342, 345, 345, 349, 349, 359, 359, 367, 367, 372, 372, 376, 376, 383, 383, 390, 390, 393, 393, 403, 403, 407, 407, 410, 410, 412, 412, 424, 424, 429, 429, 436, 436, 440, 440, 448, 448, 451, 451, 465, 465, 471, 471, 479, 479, 497, 497, 780, 780, 789, 789, 791, 791, 799, 799, 810, 810, 812, 812, 823, 823, 834, 834, 851, 851, 860, 860, 868, 868, 881, 881, 903, 903, 917, 917, 927, 927, 943, 943]}, "dispersion_cm-1": {"(ζ, 0, 0)": {"ζ = 0": [0, 0, 0, 56, 66, 75, 76, 79, 86, 89, 90, 103, 108, 108, 110, 116, 118, 136, "…", 913, 919, 935, 948, 954], "ζ = 1/2*": [45, 46, 67, 69, 76, 77, 82, 83, 85, 91, 97, 100, 100, 105, 113, "…", 917, 920, 939, 946, 946], "ζ = 1": [66, 66, 69, 69, 74, 74, 89, 89, 91, 91, 96, 96, 104, 104, 120, 120, 127, 127, 142, 142, 151, 151, 153, 153, 158, 158, 165, 165, 168, 168, "…", 874, 874, 894, 894, 915, 915, 930, 930, 943, 943]}, "(ζ, ζ, 0)": {"ζ = 0": [0, 0, 0, 56, 66, 75, 76, 79, 86, 89, 90, 103, 108, 108, 110, 116, 118, 136, "…", 913, 919, 935, 948, 954], "ζ = 1/4*": [33, 35, 59, 62, 75, 76, 78, 80, 86, 87, 93, 102, 104, 106, 111, "…", 911, 921, 937, 948, 951], "ζ = 1/2": [51, 51, 75, 75, 77, 77, 82, 82, 90, 90, 100, 100, 103, 103, 115, 115, 126, 126, 138, 138, 145, 145, 156, 156, 160, 160, 163, 163, 170, 170, "…", 879, 879, 905, 905, 909, 909, 932, 932, 947, 947]}, "(0, 0, ζ)": {"ζ = 0": [0, 0, 0, 66, 71, 75, 76, 76, 86, 89, 89, 103, 103, 108, 108, 110, 129, 136, 141, 141, 149, 152, "…", 913, 913, 919, 926, 935, 954], "ζ = 1/2*": [61, 61, 73, 73, 77, 83, 84, 88, 98, 98, 100, 102, 102, 114, 114, 118, 127, 127, 129, 130, 133, 133, "…", 921, 922, 925, 925, 927, 950], "ζ = 1": [66, 66, 69, 69, 74, 74, 89, 89, 91, 91, 96, 96, 104, 104, 120, 120, 127, 127, 142, 142, 151, 151, 153, 153, 158, 158, 165, 165, 168, 168, "…", 874, 874, 894, 894, 915, 915, 930, 930, 943, 943]}}, "density_of_states": {"bin_width_cm-1": 50, "percent_of_modes": [0, 7, 7, 10, 10, 7, 10, 10, 11, 6, 0, 0, 0, 0, 0, 5, 6, 5, 5, 0]}, "mean_frequency_cm-1": 397, "mean_frequency_by_element_cm-1": {"Sr": 103, "Mg": 321, "V": 426, "O": 445}, "debye_temperature_of_the_mean_frequency_K": 761, "widest_gap_cm-1": 262, "branch_groups": [{"branches": 124, "range_cm-1": [0, 507], "kinetic_energy_percent": {"O": 58, "Mg": 19, "V": 13}}, {"branches": 16, "range_cm-1": [769, 837], "kinetic_energy_percent": {"O": 69, "V": 31}}, {"branches": 16, "range_cm-1": [848, 954], "kinetic_energy_percent": {"O": 82, "V": 17}}], "zero_point_energy_meV_per_atom": 73.8, "vibrational_free_energy_meV_per_atom": {"50 K": 74, "100 K": 72, "200 K": 64, "298 K": 48, "600 K": -34, "1000 K": -198}, "vibrational_entropy_J_per_K_mol_atoms": {"50 K": 1.1, "100 K": 4.4, "200 K": 12.0, "298 K": 18.5, "600 K": 33.0, "1000 K": 44.9}, "isochoric_heat_capacity_J_per_K_mol_atoms": {"50 K": 2.6, "100 K": 7.4, "200 K": 14.5, "298 K": 18.2, "600 K": 22.6, "1000 K": 24.0}, "isochoric_specific_heat_at_298_K_J_per_g_K": 0.647, "mean_on_site_force_constant_N_per_m": {"Sr": 70, "Mg": 165, "V": 814, "O": 249}, "rms_displacement_along_one_axis_at_298_K_Å": {"Sr": 0.106, "Mg": 0.078, "V": 0.068, "O": 0.091}, "rms_displacement_along_one_axis_at_0_K_Å": {"Sr": 0.046, "Mg": 0.051, "V": 0.037, "O": 0.059}, "rms_displacement_by_axis_at_298_K_Å": {"Sr": {"c": 0.111, "perpendicular to c": 0.104}, "Mg": {"c": 0.072, "perpendicular to c": 0.08}, "V": {"c": 0.07, "perpendicular to c": 0.067}, "O": {"c": 0.092, "perpendicular to c": 0.091}}}, "ground_state": {"method": "r²SCAN", "program": "dft", "energy_above_hull_meV_per_atom": 0, "magnetic_order": "none"}, "notes_on_the_results": {"notes": ["The optical frequencies at Γ are without the shift of the longitudinal modes, which takes none above the highest.", "The zone's boundary is listed only where a wave doubles the cell. The softest mode there has 64% of its kinetic energy on Sr, 18% on O and 14% on V. Sr moves furthest."]}, "run_times": {"this_property": ["r²SCAN single point (52 atoms, 24 k-points): 44 s on 4 vCPUs (AMD EPYC).", "r²SCAN single point, 179 runs: from 21 s (52 atoms, 24 k-points) to 71 s (104 atoms, 12 k-points) on 16 vCPUs, summing to 2.2 h.", "r²SCAN DFPT permittivity and Born charges with their ground state (52 atoms, 3×3×3 k-mesh, further k-points of its own for the field's response): 2.3 min on 4 vCPUs (Intel Xeon 6975P-C).", "phonopy, phonon spectrum and thermal properties from given force constants (52 atoms): 27 s on 4 vCPUs (AMD EPYC).", "phonopy, phonon density of states from given force constants (52 atoms): 11 s on 4 vCPUs (AMD EPYC).", "phonopy, phonon dispersion from given force constants (52 atoms): 4 s on 4 vCPUs (AMD EPYC).", "Together these used 36 vCPU-hours."]}}